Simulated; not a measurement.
{"formula": "HfNiGa", "space_group": "P-62m", "property": "surface energy and work function", "of": {"face": "(1 1 -2 1)", "terminations": ["NiGa, with Hf at 0.45 Å beneath it as cut", "2 Ni, with 2 Hf at 0.24 Å beneath it as cut"]}, "method": {"name": "r²SCAN on a slab", "program": "dft", "known_error": "In our r²SCAN tests, work functions were 0.2 eV too low on average and up to 0.7 (37 faces of 16 crystals), and five elements' mean surface energies within 21% of measurement; compounds' are untested."}, "notes": ["The slab has no spin, so any moment that Ni would take up at the face is left out.", "The surface stress is rough: in our test on one face of a metal, it went from 0.8 to 1.9 N/m with the mesh and the thickness.", "The cut breaks 15.8 Hf–Ga (2.86 to 2.94 Å), 12.3 Hf–Ni (2.68 to 2.74 Å), 8.8 Ni–Ga (2.45 to 2.56 Å) and 5.3 Hf–Hf (3.39 Å) bonds per nm², for the two new faces together.", "The slab's two sides differ, so its energy and stress are their means, and any pair of numbers is in the order of the terminations.", "The slab is bare and stoichiometric. A learned potential (PET-OMat) chose its cut and starting positions, from which r²SCAN relaxed it, with its middle held. A reconstruction may have been missed, and no other thickness was tried.", "The values leave out spin–orbit coupling."], "values": {"mean_surface_energy_J_per_m2": 1.97, "work_function_eV": [4.49, 4.17], "mean_tensile_surface_stress_averaged_over_directions_N_per_m": 1.9, "outer_atoms_move_out_from_slab_middle_A": [{"Ni": -0.29, "Ga": -0.1}, {"Ni": -0.16}]}, "structure": {"cell": {"a": 6.822, "c": 3.386}, "sites": [["Hf", "3f", 0.4018, 0, 0], ["Ni", "1a", 0, 0, 0], ["Ni", "2d", "1/3", "2/3", 0.5], ["Ga", "3g", 0.7396, 0, 0.5]], "relaxed_in": "r²SCAN", "starting_structure": "a calculated one from the Materials Project", "slab": {"atoms": 45, "thickness_A": 12.0, "surface_cell": {"a": 7.62, "b": 7.62, "gamma": 101.7}}}, "ground_state": {"method": "r²SCAN", "program": "dft", "energy_above_hull_meV_per_atom": 0, "magnetic_order": "none"}, "run_times": {"this_property": ["The learned potential PET-OMat, first guess at the structure, which DFT may not use (9 atoms): 9 s on 4 vCPUs (Intel Xeon).", "The learned potential PET-OMat, screening and relaxations of candidate slabs, 3 runs (at most 112 atoms): from 69 s (1 face) to 5.4 min (9 faces) on 16 vCPUs (AMD EPYC), summing to 8.3 min.", "r²SCAN relaxation in a fixed cell, 4 runs (cell with vacuum): from 63 s (27 atoms, 66 k-points, 5 steps) to 3.9 min (72 atoms, 24 k-points, 6 steps) on 16 vCPUs, summing to 9.6 min.", "r²SCAN relaxation in a fixed cell (36 atoms, 44 k-points, cell with vacuum, 5 steps): 6.0 min on 4 vCPUs (Intel Xeon 6975P-C).", "r²SCAN single point, 5 runs: from 67 s (9 atoms, 1,520 k-points) to 7.3 min (45 atoms, 64 k-points, cell with vacuum) on 4 vCPUs, summing to 21 min.", "r²SCAN single point, 5 runs: from 66 s (18 atoms, 704 k-points) to 4.1 min (72 atoms, 40 k-points, cell with vacuum) on 16 vCPUs (AMD EPYC), summing to 12 min.", "Together these used 9.7 vCPU-hours.", "These runs were for 5 cuts of its faces together."]}}